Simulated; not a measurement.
{"formula": "SrCaCr2O8", "space_group": "I-4m2", "property": "Raman spectrum", "method": {"name": "harmonic modes at Γ, from force constants, Born charges and Raman tensors by perturbation theory in r²SCAN, with Placzek's formula for a powder's areas at 532 nm and 300 K, off resonance", "program": "The DFT code, with our own scripts for the modes, their symmetries and their areas", "known_error": "In our tests on 40 insulators, half of 110 measured Raman lines were met within 1.4%, and nine in ten within 7%; the line of largest area was the one that is measured strongest in 8 of 10 crystals (whose spectra we took from memory), and no efficiency was set against a measured one."}, "notes": ["Strongest means of largest area. Widths aren't calculated, and a narrow line may stand taller.", "Only a few kinds of bond are examined in naming a mode's motion, so it may also stretch others.", "Stability away from Γ wasn't calculated.", "The remaining notes are on the crystal's structure and ground state.", "In a chromate or an alkali metal's vanadate, the gap in r²SCAN can be too wide, as four were by 15 to 23% in our tests."], "caution": "Some of these results are doubtful; see the notes after them.", "structure": {"cell": {"a": 7.393, "c": 6.391}, "sites": [["Sr", "2a", 0, 0, 0], ["Ca", "2c", 0, 0.5, 0.25], ["Cr", "2b", 0, 0, 0.5], ["Cr", "2d", 0, 0.5, 0.75], ["O", "8i", 0.1786, 0, 0.653], ["O", "8i", 0.3262, 0, 0.0911]], "relaxed_in": "r²SCAN", "starting_structure": "a calculated one from the Alexandria database"}, "values": {"lines_allowed_by_symmetry": 22, "strongest_line_cm-1": 943, "strongest_line_percent_of_area": 23, "strongest_line_efficiency_1e-9_per_cm_per_sr": 190, "total_efficiency_1e-9_per_cm_per_sr": 860, "lines": [{"frequency_cm-1": 101, "symmetry": "E", "area_percent_of_strongest": 4, "kinetic_energy_and_motion": "O 50%, Cr 33%; shifts CrO₄ groups"}, {"frequency_cm-1": 127, "symmetry": "E", "area_percent_of_strongest": "<1", "kinetic_energy_and_motion": "O 66%, Sr 28%; turns CrO₄ groups"}, {"frequency_cm-1": 130, "symmetry": "B2", "area_percent_of_strongest": 3, "kinetic_energy_and_motion": "O 29%, Sr 28%, Cr 27%; shifts CrO₄ groups"}, {"frequency_cm-1": 169, "symmetry": "E", "area_percent_of_strongest": 6, "kinetic_energy_and_motion": "Ca 71%, O 21%"}, {"frequency_cm-1": 194, "symmetry": "B2", "area_percent_of_strongest": 2, "kinetic_energy_and_motion": "Ca 71%, O 22%"}, {"frequency_cm-1": 209, "symmetry": "E", "area_percent_of_strongest": 13, "kinetic_energy_and_motion": "O 52%, Sr 22%, Cr 19%"}, {"frequency_cm-1": 227, "symmetry": "B2", "area_percent_of_strongest": "<1", "kinetic_energy_and_motion": "Sr 47%, O 33%, Cr 20%"}, {"frequency_cm-1": 232, "symmetry": "E", "area_percent_of_strongest": "<1", "kinetic_energy_and_motion": "O 80%; turns CrO₄ groups"}, {"frequency_cm-1": 316, "symmetry": "B1", "area_percent_of_strongest": 36, "kinetic_energy_and_motion": "O 100%; bends CrO₄ groups"}, {"frequency_cm-1": 354, "symmetry": "B1", "area_percent_of_strongest": 1, "kinetic_energy_and_motion": "O 100%; bends CrO₄ groups"}, {"frequency_cm-1": 357, "symmetry": "E", "area_percent_of_strongest": 2, "kinetic_energy_and_motion": "O 78%, Cr 22%; bends CrO₄ groups"}, {"frequency_cm-1": 389, "symmetry": "A1", "area_percent_of_strongest": 69, "kinetic_energy_and_motion": "O 100%; bends CrO₄ groups"}, {"frequency_cm-1": 396, "symmetry": "E", "area_percent_of_strongest": 26, "kinetic_energy_and_motion": "O 83%, Cr 17%; bends CrO₄ groups"}, {"frequency_cm-1": 422, "symmetry": "A1", "area_percent_of_strongest": 2, "kinetic_energy_and_motion": "O 100%; bends CrO₄ groups"}, {"frequency_cm-1": 441, "symmetry": "B2", "area_percent_of_strongest": 4, "kinetic_energy_and_motion": "O 76%, Cr 23%; bends CrO₄ groups"}, {"frequency_cm-1": 477, "symmetry": "B2", "area_percent_of_strongest": 20, "kinetic_energy_and_motion": "O 77%, Cr 22%; bends CrO₄ groups"}, {"frequency_cm-1": 901, "symmetry": "E", "area_percent_of_strongest": 7, "kinetic_energy_and_motion": "O 67%, Cr 33%; stretches Cr–O antisymmetrically"}, {"frequency_cm-1": 904, "symmetry": "B2", "area_percent_of_strongest": 25, "kinetic_energy_and_motion": "O 64%, Cr 36%; stretches Cr–O antisymmetrically"}, {"frequency_cm-1": 914, "symmetry": "A1", "area_percent_of_strongest": 63, "kinetic_energy_and_motion": "O 100%; stretches Cr–O symmetrically"}, {"frequency_cm-1": 937, "symmetry": "E", "area_percent_of_strongest": 52, "kinetic_energy_and_motion": "O 68%, Cr 32%; stretches Cr–O antisymmetrically"}, {"frequency_cm-1": 941, "symmetry": "B2", "area_percent_of_strongest": 7, "kinetic_energy_and_motion": "O 64%, Cr 35%; stretches Cr–O antisymmetrically"}, {"frequency_cm-1": 943, "symmetry": "A1", "area_percent_of_strongest": 100, "kinetic_energy_and_motion": "O 100%; stretches Cr–O symmetrically"}], "optical_modes_by_where_symmetry_allows_them": {"Raman": "4A1 + 2B1", "Raman and infrared": "7B2 + 9E", "neither Raman nor infrared": "2A2"}, "mean_electronic_permittivity": 3.28}, "ground_state": {"method": "r²SCAN", "program": "dft", "energy_above_hull_meV_per_atom": 16, "magnetic_order": "none"}, "notes_on_the_results": {"notes": ["The line at 389 cm⁻¹ is 69% as strong as the strongest, so the calculation's error could make them change places.", "In the vibration at 943 cm⁻¹, with the largest move of an atom taken as 0.1 Å, the first-order changes of length include +0.01 to +0.10 Å for Cr–O (1.64 Å long) and −0.09 to 0.00 Å for Sr–O (2.48 to 2.58 Å long, and changing most at 2.48).", "For the three strongest lines, the sites with at least 15% of the kinetic energy are: O2 (99%) in the A1 line at 943 cm⁻¹; O2 (60%) and O1 (40%) in the A1 line at 389 cm⁻¹; O1 (99%) in the A1 line at 914 cm⁻¹. An element's sites are numbered in the structure's order.", "With a least direct gap of only 2.68 eV in r²SCAN, the Raman strengths are rough, and in our test a gap of 1.2 eV gave ZnO the wrong strongest line. They grow fast as a gap narrows, so any error in the gap shows in them, and a laser of 2.33 eV that is near the real gap, or above it, gives other strengths, by resonance.", "Polar modes are given at their transverse frequencies, with only the Raman area that is scattered within about 15 cm⁻¹ of those. Their longitudinal and oblique waves scatter at other frequencies, up to 1022 cm⁻¹, and are left out of the lines, the total and the shares."]}, "run_times": {"this_property": ["r²SCAN DFPT Γ-point phonons, permittivity and Born charges with their ground state (12 atoms, 5×5×5 k-mesh, further k-points of its own for the field's response): 27 s on 16 vCPUs (AMD EPYC).", "r²SCAN DFPT Raman tensors and χ⁽²⁾ with their ground state (12 atoms, 4×4×4 k-mesh, further k-points of its own for the field's response): 24 s on 16 vCPUs (Intel Xeon).", "Together these used 14 vCPU-minutes."]}}